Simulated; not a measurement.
{"formula": "Sr2Sn2AsP", "space_group": "P4mm", "property": "optical response and colour of a metal", "method": {"name": "r²SCAN+rVV10", "program": "dft", "known_error": "In our tests on 21 metals, its reflectance near 633 nm missed the measured one by 4 percentage points in the median, but by 19 to 28 in copper, TiN and AuAl₂, and in an earlier test by 38 in VN."}, "notes": ["The spectrum is that of independent particles, without local fields or spin–orbit coupling. The free electrons' damping isn't calculated, but taken as 0.1 eV. The transitions between bands are smeared by 0.1 eV, and their lifetimes, which would smooth peaks and dips, are left out.", "A reflectance is a flat surface's at normal incidence, and the colour is that of its mirror reflection in daylight. They and ε are means over polarisations. The film is free-standing and has that mean ε, and the sunlight is AM1.5G. The sphere is far smaller than the wavelength, and a value for a range is a mean over photon energy. The dip is the lowest clear local minimum from 390 to 750 nm, and its place is only rough.", "The lowest plasmon is taken as the first energy at which ε₁ rises through zero with an ε₂ under 2, or under 5 if that zero is sharp. The strongest peak of energy loss can lie far higher. Over 8 eV ε₁ often grazes zero, so the plasmon can be many eV wide, and another zero could have counted. Its energy hasn't been tested against measurement."], "structure": {"cell": {"a": 4.392, "c": 9.026}, "sites": [["Sr", "1a", 0, 0, 0], ["Sr", "1b", 0.5, 0.5, 0.3376], ["Sn", "1a", 0, 0, 0.6244], ["Sn", "1b", 0.5, 0.5, 0.7243], ["As", "1a", 0, 0, 0.3429], ["P", "1b", 0.5, 0.5, 0.9972]], "relaxed_in": "r²SCAN+rVV10", "starting_structure": "a calculated one from the Open Quantum Materials Database"}, "values": {"unscreened_plasma_energy_of_free_electrons_eV": 4.08, "least_unscreened_plasma_energy_over_polarisations_eV": 1.88, "polarisation_of_plasmon_and_onset": "across c", "lowest_plasmon_eV": 12.59, "interband_onset_eV": null, "reflectance_percent": {"450 nm": 31, "550 nm": 42, "633 nm": 44, "650 nm": 42}, "permittivity_at_633_nm": {"ε1": 6.1, "ε2": 10}, "dip_in_reflectance": {"wavelength_nm": 410, "reflectance_percent": 29}, "interband_ε2": {"0.5 eV": 2.0, "0.75 eV": 2.2, "1 eV": 2.8, "1.25 eV": 7.9, "1.5 eV": 8.5, "2 eV": 9.9, "3 eV": 7.9, "5 eV": 9.5}, "colour_CIELAB": {"L*": 71, "a*": -2, "b*": 12, "C*": 12}, "sunlight_absorbed_by_an_opaque_piece_percent": 55, "daylight_through_a_10_nm_film_percent": 42, "width_of_hyperbolic_range_eV": 0.56, "absorption_of_a_small_sphere_in_water_um2_per_um3": {"400 to 700 nm": 22, "700 to 1350 nm": 11}, "mean_interband_ε2_from_800_to_2500_nm": 4.8}, "ground_state": {"method": "r²SCAN+rVV10", "program": "dft", "energy_above_hull_meV_per_atom": 3, "magnetic_order": "none"}, "notes_on_the_results": {"notes": ["The free electrons' plasma energy is 4.08 eV (4.8 across c and 1.9 along c). The plasmon is given for light polarised across c, where the crystal conducts best. That polarisation's ε₁ first rises through zero at 1.18 eV, but with an ε₂ of 8.0 that is too damped to count as a plasmon. The lowest zero that is sharp, or has little loss, is the plasmon at 12.59 eV.", "Up to 8 eV, the mean ε₂ of the transitions between bands has local peaks of 10 at 1.4 eV, 9.6 at 2.1 eV and 11 at 4.5 eV. For light polarised across c, the ε₂ of the transitions between bands is already over 1 at 0.3 eV, the lowest energy that is looked at, so no onset is given. A clear window, in which it stays under 1 just above the plasmon, is looked for only where the plasmon lies under 5 eV.", "At 633 nm, by axis, ε is −0.43 + 11i across c and 19 + 8.4i along c. Depending on the polarisation, it reflects 45% across c and 42% along c, a contrast of 3 points.", "Between 0.5 and 5 eV, a small sphere of it in water absorbs with its most prominent peak at 1.08 eV, where its cross-section for each volume is 15 μm² per μm³ and ε is −4.0 + 5.2i for the polarisation that absorbs most. By 5 eV that cross-section has risen further, to 45. The sphere's plasmon needs ε₁ near −3.5 and a small ε₂.", "From 0.50 eV to 1.06 eV the crystal is hyperbolic: ε₁ is negative for one polarisation and positive for another, and in both larger in size than ε₂. The loss matters least at 0.97 eV, where ε is −11 + 4.2i across c and 11 + 4.8i along c. Its lower end is set by the positive ε₁, and just beyond it ε is 3.7 + 3.9i along c. Its upper end is set by the negative ε₁, and just beyond it ε is −4.6 + 5.0i across c."]}, "run_times": {"this_property": ["r²SCAN+rVV10 single point with independent-particle optics (6 atoms, 384 k-points, 192-point k-mesh for the optics, 93 bands, k·p interpolation between the k-points): 64 s on 4 vCPUs (AMD EPYC)."]}}